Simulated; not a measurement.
{"formula": "Hf4AuC2Bi", "space_group": "P-6m2", "property": "optical response and colour of a metal", "method": {"name": "r²SCAN", "program": "dft", "known_error": "In our tests on 21 metals, its reflectance near 633 nm missed the measured one by 4 percentage points in the median, but by 19 to 28 in copper, TiN and AuAl₂, and in an earlier test by 38 in VN."}, "notes": ["The spectrum is that of independent particles, without local fields or spin–orbit coupling. The free electrons' damping isn't calculated, but taken as 0.1 eV. The transitions between bands are smeared by 0.1 eV, and their lifetimes, which would smooth peaks and dips, are left out.", "A reflectance is a flat surface's at normal incidence, and the colour is that of its mirror reflection in daylight. They and ε are means over polarisations. The film is free-standing and has that mean ε, and the sunlight is AM1.5G. The sphere is far smaller than the wavelength, and a value for a range is a mean over photon energy. The dip is the lowest clear local minimum from 390 to 750 nm, and its place is only rough.", "The lowest plasmon is taken as the first energy at which ε₁ rises through zero with an ε₂ under 2, or under 5 if that zero is sharp. The strongest peak of energy loss can lie far higher. Over 8 eV ε₁ often grazes zero, so the plasmon can be many eV wide, and another zero could have counted. Its energy hasn't been tested against measurement."], "structure": {"cell": {"a": 3.355, "c": 14.127}, "sites": [["Hf", "2g", 0, 0, 0.3296], ["Hf", "2h", "1/3", "2/3", 0.1557], ["Au", "1a", 0, 0, 0], ["C", "2i", "2/3", "1/3", 0.2449], ["Bi", "1d", "1/3", "2/3", 0.5]], "relaxed_in": "r²SCAN", "starting_structure": "a calculated one from the Open Quantum Materials Database"}, "values": {"unscreened_plasma_energy_of_free_electrons_eV": 3.96, "least_unscreened_plasma_energy_over_polarisations_eV": 2.98, "polarisation_of_plasmon_and_onset": "across c", "lowest_plasmon_eV": 16.1, "interband_onset_eV": null, "reflectance_percent": {"450 nm": 40, "550 nm": 55, "633 nm": 55, "650 nm": 55}, "permittivity_at_633_nm": {"ε1": -3.0, "ε2": 18}, "dip_in_reflectance": {"wavelength_nm": 410, "reflectance_percent": 38}, "interband_ε2": {"0.5 eV": 98, "0.75 eV": 57, "1 eV": 39, "1.25 eV": 32, "1.5 eV": 18, "2 eV": 18, "3 eV": 9.7, "5 eV": 11}, "plasmonic_quality_−ε1/ε2_at_633_nm": 0.17, "colour_CIELAB": {"L*": 78, "a*": -3, "b*": 14, "C*": 14}, "sunlight_absorbed_by_an_opaque_piece_percent": 41, "daylight_through_a_10_nm_film_percent": 29, "width_of_hyperbolic_range_eV": 0.0, "absorption_of_a_small_sphere_in_water_um2_per_um3": {"400 to 700 nm": 19, "700 to 1350 nm": 5.5}, "mean_interband_ε2_from_800_to_2500_nm": 44}, "ground_state": {"method": "r²SCAN", "program": "dft", "energy_above_hull_meV_per_atom": 72, "magnetic_order": "none"}, "notes_on_the_results": {"notes": ["The free electrons' plasma energy is 3.96 eV (4.4 across c and 3.0 along c). The plasmon is given for light polarised across c, where the crystal conducts best. That polarisation's ε₁ first rises through zero at 2.85 eV, but with an ε₂ of 9.1 that is too damped to count as a plasmon. The lowest zero that is sharp, or has little loss, is the plasmon at 16.10 eV.", "Up to 8 eV, the mean ε₂ of the transitions between bands has local peaks of 13 at 3.6 eV and 11 at 4.8 eV. For light polarised across c, the ε₂ of the transitions between bands is already over 1 at 0.3 eV, the lowest energy that is looked at, so no onset is given. A clear window, in which it stays under 1 just above the plasmon, is looked for only where the plasmon lies under 5 eV.", "At 633 nm, depending on the polarisation, it reflects 58% across c and 50% along c, a contrast of 8 points.", "Between 0.5 and 5 eV, a small sphere of it in water absorbs with its most prominent peak at 2.72 eV, where its cross-section for each volume is 25 μm² per μm³ and ε is −1.8 + 9.3i for the polarisation that absorbs most. By 5 eV that cross-section has risen further, to 49. The sphere's plasmon needs ε₁ near −3.5 and a small ε₂.", "From 4.43 eV to 5.29 eV, ε₁ is negative for one polarisation and positive for another, and that is the widest of several such stretches. But to count as hyperbolic it has to be larger in size than ε₂ in both, and no such range is 0.05 eV wide. Within that stretch it comes nearest at 4.92 eV, where ε is −1.4 + 9.4i across c and 3.0 + 14i along c."]}, "run_times": {"this_property": ["r²SCAN single point with independent-particle optics (8 atoms, 507 k-points, 136 bands, k·p interpolation between the k-points): 2.3 min on 4 vCPUs (Intel Xeon)."]}}